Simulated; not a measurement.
{"formula": "CsNa2NpF6", "space_group": "R3", "property": "magnetic ground state among collinear orders", "method": {"name": "r²SCAN", "program": "dft", "known_error": "On compounds of Ce, Yb and the actinides in our tests, it told rightly whether a magnet has a net moment or is an antiferromagnet in 29 of 41, and gave moments to 30 of 43 that have no magnetic order."}, "notes": ["The moments are spins alone, and a site's is that within a sphere whose radius is about 0.4 of its atom's shortest bond.", "The values with spin–orbit coupling rest on a further run, with no atom moved and the spins started along c. All the others leave it out. A small change in an actinide's spin doesn't show that the coupling matters little.", "A partly filled 5f shell has several states in r²SCAN, and a calculation can end in one that is up to 0.1 eV per atom above the lowest, with another gap and another ranking of the magnetic orders.", "The moments on neptunium are the spins alone, without the orbital moment, which opposes the spin and is usually as large or larger. The real moments on neptunium, and their order, may be quite different, or they may vanish.", "r²SCAN puts the filled 5f levels of neptunium too high and the empty ones too low, so the real gap may be much wider than r²SCAN's, as it was by 1.5 to 2 eV in our tests of three dioxides.", "With spin–orbit coupling a gap in r²SCAN is usually too narrow, so it needn't be nearer the real one than the gap without."], "caution": "Some of these results are doubtful; see the notes after them.", "structure": {"cell": {"a": 6.119, "c": 15.954}, "sites": [["Cs", "3a", 0, 0, 0], ["Na", "3a", 0, 0, 0.2347], ["Na", "3a", 0, 0, 0.7429], ["Np", "3a", 0, 0, 0.5304], ["F", "9b", 0.0009, 0.6426, 0.484], ["F", "9b", 0.1553, 0.3671, 0.3034]], "relaxed_in": "r²SCAN", "starting_structure": "a calculated one from the Alexandria database"}, "values": {"magnetic_order": "ferromagnetic", "kind_of_order_is_decided_in_this_method": false, "net_moment_μB_per_formula_unit": 4.0, "magnetisation_T": 0.27, "site_moments_μB": {"Np": 3.39}, "with_spin_orbit": {"sizes_of_spin_moments_μB": {"Np": 3.26}, "net_spin_moment_μB_per_formula_unit": 3.87}, "without_it_on_the_same_k_points": {"sizes_of_spin_moments_μB": {"Np": 3.39}, "net_spin_moment_μB_per_formula_unit": 4.0}}, "ground_state": {"method": "r²SCAN", "program": "dft", "energy_above_hull_meV_per_atom": 62}, "notes_on_the_results": {"notes": ["By their coarse meshes of k-points, the list's energies can be several meV off.", "The magnetic order is undecided, since the lowest states are too close to rank with confidence. One of them has opposed spins and no net moment, and the values are for another.", "This is the lowest state found from five collinear starts. The list's distances and energies, per Np, are from rougher runs with fewer k-points, on the structure relaxed from parallel spins. With the full k-points, and relaxed only where that promised a gain, the best other state lies 0.2 meV per Np higher. The list leaves out further states, from +38 up."]}}